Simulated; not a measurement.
{"formula": "Al2O3", "space_group": "R-3c", "property": "the elastic constants, and the bulk, shear and Young's moduli", "method": {"name": "small strains, starting from the crystal as relaxed in PBE", "program": "our DFT code", "run_in": "PBE", "as_run": ["Our DFT code strained the relaxed crystal, in PBE."], "in_general": "The cell is strained slightly along each independent direction, its atoms are relaxed, and the elastic constants are read from the stresses, in the ground state's own method and magnetic order. The moduli are Hill's means for a dense polycrystal at 0 K. They say how a perfect crystal gives at first, and nothing of when it yields or breaks. Our DFT code, VASP or ABINIT gives the forces and stresses, and our own scripts fit the constants to them. Outside our DFT code they also relax the atoms, and they correct VASP's stress for its cutoff."}, "notes": ["Our DFT code strained the relaxed crystal, in PBE."], "values": {"bulk_modulus_in_GPa": 230, "shear_modulus_in_GPa": 145, "Young's_modulus_in_GPa": 360}, "structure": {"cell": {"a": 4.809, "c": 13.124}, "sites": [["Al", "12c", 0, 0, 0.1479], ["O", "18e", 0.3061, 0, 0.25]], "relaxed_in": "PBE", "starting_structure": "a measured one from the Crystallography Open Database"}, "notes_on_the_results": {"notes": ["Elastic constants in GPa (atoms relaxed under strains of about 1%, x along a and y in the plane of a and b): C₁₁ = 448, C₁₂ = 149, C₁₃ = 107, C₃₃ = 452, C₄₄ = 130, C₁₄ = 20.2.", "A polycrystal, by Hill's mean: bulk modulus 230 GPa, shear modulus 145 GPa, Young's modulus 360 GPa, Poisson's ratio 0.24."]}, "run_times": {"this_calculation": ["Our DFT code, PBE relaxation in a fixed cell for the elastic constants, 4 runs (10 atoms, 6×6×6 k-mesh): from 28 s (4 steps) to 34 s (5 steps) on 4 vCPUs (Intel Xeon), summing to 2.0 min."]}}